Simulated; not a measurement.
{"formula": "CaLaPt2As2", "space_group": "P-3m1", "property": "Bader charges", "method": {"name": "r²SCAN, with Bader's analysis of the density", "program": "our DFT code", "known_error": "In our tests on over 100 crystals, our DFT code's and VASP's mean charges of an element differed by 0.01 e in the median, and by about 0.3 e at most, in perchlorates, where our DFT code's match a calculation with all the electrons."}, "notes": ["A Bader charge is not an oxidation state: in a salt it's usually smaller, and in an alloy it also counts how the atoms share the space.", "Our own script averages the atoms' charges, and gives any maximum of the density on a bond between two like atoms of a non-metal or metalloid to those atoms.", "Electrons between the atoms, as in an electride, count as an atom's unless the density has a maximum there.", "The values leave out spin–orbit coupling."], "structure": {"cell": {"a": 4.289, "c": 8.279}, "sites": [["Ca", "1a", 0, 0, 0], ["La", "1b", 0, 0, 0.5], ["Pt", "2d", "1/3", "2/3", 0.2434], ["As", "2d", "1/3", "2/3", 0.7502]], "relaxed_in": "r²SCAN", "starting_structure": "a calculated one from the Alexandria database"}, "values": {"mean_charges_e": {"Ca": 1.47, "La": 1.71, "Pt": -1.0, "As": -0.59}, "mean_basin_volumes_Å3": {"Ca": 13.6, "La": 20.9, "Pt": 25.9, "As": 22.8}}, "ground_state": {"method": "r²SCAN", "program": "our DFT code", "energy_above_hull_meV_per_atom": 1, "magnetic_order": "none"}, "notes_on_the_results": {"notes": ["The remaining notes are on the crystal's structure and ground state.", "Spin–orbit coupling takes the ground state's density of states at the Fermi level from 0.22 to 0.29 per eV per atom."]}, "run_times": {"this_property": ["Our DFT code, r²SCAN single point with Bader charges (6 atoms, 882 k-points): 19 s on 4 vCPUs (AMD EPYC)."]}}